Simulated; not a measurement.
{"formula": "Ta3B2S", "space_group": "P6_3/mmc", "property": "orbital make-up of the electronic states", "method": {"name": "r²SCAN, with Löwdin's projections of the states", "program": "our DFT code", "known_error": "In our tests on 61 crystals, our DFT code and VASP agreed within 0.05 eV on a centre and 1 point on a share nine times in ten, but another choice of orbitals often changes a share by 10 to 60% of itself, and typically moves a centre by 0.1 eV, or by 0.3 for an early metal's d and 0.7 for a metal's p."}, "notes": ["Our DFT code projects the states on free atoms' orbitals, made orthogonal by Löwdin's method, and our own script averages over energy, so counts and shares are approximate.", "A shell's centre is the mean energy of the middle 80% of its filled states, over all its element's atoms, and its marks are the means around their 10% and 90% points. Its count includes its share of the bonds, so a formally empty shell has one too.", "Energies are from the Fermi level, and states are counted down to −17 eV. A shell may have gaps between its marks, so its centre is a mean and needn't be a level. Weight in a distant band can pull a mark far out, and the centre too.", "Densities of states are of both spins, and are converged to about 5%, except beside narrow peaks and in dips. Those at the Fermi level are averaged over about 0.1 eV, so beside a steep edge they take in its tail.", "The rest of the states lies in shells that aren't named, such as most elements' outer s, or in no orbital, as between the atoms. Most metals' empty p shells aren't projected on, so their neighbours' counts and shares take in part of that weight.", "These states are calculated without spin–orbit coupling, which would split Ta 5d."], "values": {"filled_shells": {"Ta 5d": {"electrons_per_atom": 3.9, "centre_eV": -4.11, "lower_mark_eV": -8.3, "upper_mark_eV": -1.2}, "B 2p": {"electrons_per_atom": 2.6, "centre_eV": -3.88, "lower_mark_eV": -6.6, "upper_mark_eV": -2.2}, "S 3p": {"electrons_per_atom": 4.5, "centre_eV": -6.3, "lower_mark_eV": -8.4, "upper_mark_eV": -3.8}}, "states_at_the_fermi_level_per_eV_per_atom": 0.25, "mean_states_per_eV_per_atom_in_ranges_from_the_fermi_level": {"−1.5 to 0 eV": 0.21, "−0.3 to 0 eV": 0.21, "0 to 0.3 eV": 0.36, "0 to 1.5 eV": 0.53}, "shares_at_the_fermi_level_percent": {"Ta 5d": 79, "B 2p": 10, "S 3p": 5, "the rest": 7}, "states_at_the_fermi_level_per_eV_per_atom_of_its_element": {"Ta 5d": 0.39, "B 2p": 0.073, "S 3p": 0.072}}, "structure": {"cell": {"a": 3.324, "c": 16.745}, "sites": [["Ta", "2a", 0, 0, 0], ["Ta", "4f", "1/3", "2/3", 0.1448], ["B", "4f", "1/3", "2/3", 0.5778], ["S", "2b", 0, 0, 0.25]], "relaxed_in": "r²SCAN", "starting_structure": "a calculated one from the Open Quantum Materials Database"}, "ground_state": {"method": "r²SCAN", "program": "our DFT code", "energy_above_hull_meV_per_atom": 95, "magnetic_order": "none"}, "notes_on_the_results": {"notes": ["Within 1.5 eV of the Fermi level the density of states, per eV and atom and averaged over about 0.1 eV, is highest (0.63) at the upper end of that range. Within 1.5 eV of the Fermi level it is lowest (0.17) at −0.70 eV."]}, "run_times": {"this_property": ["Our DFT code, r²SCAN single point with density of states (12 atoms, 432 k-points, 2,116-point k-mesh for the density of states): 9 s on 16 vCPUs (AMD EPYC)."]}}